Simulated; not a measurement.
{"formula": "VMn2B4", "space_group": "Immm", "property": "electric field gradients and quadrupole couplings", "method": {"name": "r²SCAN", "program": "dft", "known_error": "In our tests on 74 crystals, none a known magnet or with a U, 83 quadrupole couplings lay typically 10% from the measured ones, but small ones can be far off, and in four salts with nearly degenerate d orbitals Fe's Mössbauer splittings were mostly 1.6 to 3 times too large."}, "notes": ["The gradients are for atoms at rest. Vzz is the tensor's principal value of largest size. A coupling is the size of eQVzz/h, for the isotope's tabulated quadrupole moment Q (Stone, IAEA, INDC(NDS)-0833, 2021). A site's number counts its element's sites in the structure's order.", "The gradients are those of the magnetic state, whose order, uneven filling of the orbitals or slight distortion can give a site a gradient or an asymmetry that the structure's symmetry forbids. Where it makes a site's atoms differ, the largest is given. An NQR line leaves out the hyperfine field of that order, which would split it.", "The remaining notes are on the crystal's structure and ground state.", "r²SCAN can give a metal moments that are too large, or that the real one lacks, and can choose the wrong order."], "caution": "Some of these results are doubtful; see the notes after them.", "values": {"sites": {"V": {"Vzz_1e21_V_per_m2": 1.65, "asymmetry": 0.08, "isotope": "51V", "quadrupole_coupling_size_MHz": 2.08, "highest_NQR_line_MHz": 0.445}, "Mn": {"Vzz_1e21_V_per_m2": -0.93, "asymmetry": 0.55, "isotope": "55Mn", "quadrupole_coupling_size_MHz": 7.42, "highest_NQR_line_MHz": 2.11}, "B1": {"Vzz_1e21_V_per_m2": -0.14, "asymmetry": 0.51, "Vzz_axis": "along c (towards a neighbouring B)", "isotope": "11B", "quadrupole_coupling_size_MHz": 0.138, "highest_NQR_line_MHz": 0.072}, "B2": {"Vzz_1e21_V_per_m2": -0.2, "asymmetry": 0.71, "Vzz_axis": "along a", "isotope": "11B", "quadrupole_coupling_size_MHz": 0.198, "highest_NQR_line_MHz": 0.107}}}, "structure": {"cell": {"a": 2.956, "b": 3.023, "c": 12.762}, "sites": [["V", "2a", 0, 0, 0], ["Mn", "4j", 0.5, 0, 0.1862], ["B", "4i", 0, 0, 0.4323], ["B", "4j", 0.5, 0, 0.3582]], "relaxed_in": "r²SCAN", "starting_structure": "a calculated one, made by putting other elements into a structure from the Materials Project or the Crystallography Open Database and relaxing it with the learned potential PET-OMat"}, "ground_state": {"method": "r²SCAN", "program": "dft", "energy_above_hull_meV_per_atom": 0, "magnetic_order": "ferromagnetic"}, "notes_on_the_results": {"notes": ["By Löwdin's projections, B1's p orbital along the axis of Vzz holds 0.89 electrons, and the two across it 0.91 each on average; B2's p orbital along the axis of Vzz holds 0.88 electrons, and the two across it 0.94 each on average. These counts move charge from anions to cations, so they compare only between sites with like neighbours, and to about 0.03 electron. In our tests an imbalance of under 0.2 electron followed the gradient poorly.", "At V and Mn, a coarser mesh of k-points may change the gradient by up to a quarter, or by 0.04 × 10²¹ V/m² where it is small."]}, "run_times": {"this_property": ["r²SCAN single point with electric field gradients, 2 runs (7 atoms, spin-polarised): 21 s (3,087 k-points) and 70 s (8,000 k-points) on 16 vCPUs (AMD EPYC).", "r²SCAN single point (7 atoms, 1,600 k-points, spin-polarised): 27 s on 16 vCPUs (AMD EPYC).", "Together these used 31 vCPU-minutes."]}}